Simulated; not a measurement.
{"formula": "KTlRhF6", "space_group": "P312", "property": "magnetocrystalline anisotropy and orbital moments", "method": {"name": "r²SCAN with spin–orbit coupling, by second variation with a local stand-in for r²SCAN's exchange–correlation kernel in the spins' response", "program": "dft", "known_error": "Our tests hardly cover such a crystal, and so don't give its error."}, "notes": ["These values belong to the calculated collinear order, which may well not be the real one, and another order would have others.", "In the calculated order, spins are opposed in all of the Rh–Rh pairs at 5.02 Å and in none at 6.15 Å. The real crystal's pattern can be another.", "Orbital moments are means over a site's atoms, within atomic spheres, in second variation, and positive where parallel to the atom's spin.", "With 4d and 5d ions we have set three insulators against measurements, whose sizes are uncertain by a factor of two or three. For SrRu₂O₆ and NaOsO₃ r²SCAN gave the measured easy axis, but a smaller size, by up to about five times, or fifteen with canting left out. For (NH₄)₂ReF₆, with rubidium standing in for its ammonium, it gave about twice the size that a powder's susceptibility suggests, and the other sign.", "The finest k-mesh has 384 points, with 180 empty bands and a smearing of 0.05 eV.", "The anisotropy is for 0 K, and includes the dipolar energy. We haven't tested the orbital moments against measurements.", "The remaining notes are on the crystal's structure and ground state.", "The magnetic orders were compared without spin–orbit coupling, which is strong on Rh, and can change which is lowest.", "r²SCAN can choose the wrong magnetic order, or give one to a crystal that really has none."], "caution": "Some of these results are doubtful; see the notes after them.", "structure": {"cell": {"a": 6.151, "c": 5.02}, "sites": [["K", "1a", 0, 0, 0], ["Tl", "1d", "1/3", "2/3", 0.5], ["Rh", "1f", "2/3", "1/3", 0.5], ["F", "6l", 0.4024, 0.0729, 0.7152]], "relaxed_in": "r²SCAN", "starting_structure": "a calculated one from the Alexandria database"}, "values": {"anisotropy_constant_MJ_per_m3": -0.59, "anisotropy_energy_meV_per_magnetic_atom": -0.6, "easy_plane_at_right_angles_to": "c", "direction_is_clear_of_the_known_error": null, "orbital_moments_μB": {"spins along c": {"Rh": 0.051, "F": 0.004}, "spins along [1 −1 0]": {"Rh": 0.051, "F": 0.004}}}, "ground_state": {"method": "r²SCAN", "program": "dft", "energy_above_hull_meV_per_atom": 66, "magnetic_order": "antiferromagnetic"}, "notes_on_the_results": {"notes": ["These values may be far off, even in sign, since it is an insulator whose Rh has 3 of one spin's d orbitals, and 3 of the other's, over 80% full.", "Spin–orbit coupling is added to the collinear state by second variation. In r²SCAN the spin moments within atomic spheres are Tl ±0.10, Rh ±0.32, F ±0.06 μB. Without spin–orbit coupling, and on a rough k-mesh, the gap is about 0.3 eV.", "The spins come out lying in the plane at right angles to c. Along c they cost 0.60 meV per magnetic atom more, so K = −0.59 MJ/m³, to within about 0.01 from the k-points and their smearing.", "In meV per magnetic atom, the energy along [1 −1 0] less that along c is made of −0.60 from spin–orbit coupling in second variation and +0.00 from the dipolar fields of every atom's moment, an anion's too (without a sample's shape). Half the change in each element's spin–orbit energy is K +0.00, Tl −0.01, Rh −0.62, F +0.02. That splits what two elements cause together equally between them, and would add up to the first part if second order were exact.", "The DFT code's own check of how the spins respond is poor here, so second variation may be far off a self-consistent result.", "The remaining notes are on the crystal's structure and ground state.", "Without a U, the gap in r²SCAN of a compound with moments on an open d shell can be several times too narrow."]}, "run_times": {"this_property": ["r²SCAN single point with force-theorem magnetic anisotropy (18 atoms, 48 k-points, spin-polarised): 3.4 min on 4 vCPUs (Intel Xeon).", "r²SCAN single point with force-theorem magnetic anisotropy (18 atoms, 48 k-points, 384-point k-mesh for the non-self-consistent bands, spin-polarised): 2.8 min on 16 vCPUs (Intel Xeon).", "pymatgen, Ewald sums of magnetic dipoles: 1 s on 4 vCPUs (AMD EPYC).", "Together these used 58 vCPU-minutes."]}}